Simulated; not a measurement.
{"formula": "C8H16N4O5", "space_group": "P2_1", "property": "effective masses", "method": {"name": "r²SCAN+rVV10 without spin–orbit coupling or phonons, as the bare bands' conductivity masses, averaged over each edge's carriers at 300 K", "program": "The DFT code and BoltzTraP2 26.3.1"}, "notes": ["A carrier's mass is the harmonic mean over directions.", "The distance to the next band is the least at one k-point, among the states within 0.1 eV of the edge.", "A density-of-states mass gives the effective density of states at 300 K, and can lie under the conductivity mass where a band isn't parabolic.", "Values are capped at 50 mₑ. A heavier mass is only rough, and the interpolation's noise can make it far too light.", "Coordinates of k are in the reciprocal axes of the conventional cell.", "The remaining notes are on the crystal's structure and ground state.", "In a crystal of molecules, the gap in r²SCAN+rVV10 was typically 35 to 45% narrower than by G₀W₀ in our tests."], "values": {"electron_mass_mₑ": 14, "electron_masses_by_direction_mₑ": {"at 10° from the normal to the ab plane": 10, "along b": 14, "at 10° from a": 26}, "electron_density_of_states_mass_mₑ": 17, "effective_density_of_conduction_states_at_300_K_per_cm3": 1.8e+21, "conduction_bottom_at": "zone-boundary point k = (0.5, 0, 0)", "distance_to_the_next_conduction_band_eV": 0.0, "hole_mass_mₑ": 5.9, "hole_masses_by_direction_mₑ": {"along b": 3.1, "along a": 5.4, "normal to the ab plane": "over 50"}, "hole_density_of_states_mass_mₑ": 5.1, "effective_density_of_valence_states_at_300_K_per_cm3": 2.9e+20, "valence_top_at": "zone-boundary point k = (0.5, 0, 0)", "distance_to_the_next_valence_band_eV": 0.17}, "structure": {"cell": {"a": 5.972, "b": 7.171, "c": 12.685, "beta": 100.52}, "sites": [["C", "2a", 0.0224, 0, 0.3401], ["C", "2a", 0.0662, 0.3351, 0.7339], ["C", "2a", 0.1593, 0.574, 0.2167], ["C", "2a", 0.2032, 0.9204, 0.5383], ["C", "2a", 0.205, 0.9465, 0.4311], ["C", "2a", 0.2791, 0.3926, 0.8151], ["C", "2a", 0.3659, 0.5276, 0.1678], ["C", "2a", 0.4534, 0.3686, 0.483], ["H", "2a", 0.0571, 0.6723, 0.9569], ["H", "2a", 0.0651, 0.937, 0.5818], ["H", "2a", 0.0806, 0.1111, 0.2921], ["H", "2a", 0.1208, 0.5583, 0.6283], ["H", "2a", 0.1216, 0.2238, 0.6852], ["H", "2a", 0.1421, 0.2283, 0.9868], ["H", "2a", 0.2213, 0.8466, 0.189], ["H", "2a", 0.2087, 0.9408, 0.9892], ["H", "2a", 0.275, 0.3332, 0.4696], ["H", "2a", 0.3275, 0.549, 0.0813], ["H", "2a", 0.3127, 0.2422, 0.1601], ["H", "2a", 0.4463, 0.848, 0.019], ["H", "2a", 0.4252, 0.8099, 0.8481], ["H", "2a", 0.4899, 0.9255, 0.3498], ["H", "2a", 0.5066, 0.6189, 0.2009], ["H", "2a", 0.4939, 0.3209, 0.2751], ["O", "2a", 0.0471, 0.4522, 0.2514], ["O", "2a", 0.1012, 0.1413, 0.0406], ["O", "2a", 0.2818, 0.3689, 0.9135], ["O", "2a", 0.2968, 0.8333, 0.9713], ["O", "2a", 0.4437, 0.4551, 0.7766], ["N", "2a", 0.113, 0.7578, 0.2171], ["N", "2a", 0.4172, 0.8712, 0.591], ["N", "2a", 0.4259, 0.912, 0.4197], ["N", "2a", 0.4402, 0.3345, 0.1909]], "relaxed_in": "r²SCAN+rVV10", "starting_structure": "a measured one from the Crystallography Open Database"}, "ground_state": {"method": "r²SCAN+rVV10", "program": "dft", "energy_above_hull_meV_per_atom": 121, "magnetic_order": "none"}, "notes_on_the_results": {"notes": ["Holes, whose edge lies at the zone-boundary point k = (0.5, 0, 0): 3.06 mₑ along b, 5.41 along a and 980 normal to the ab plane, with a harmonic mean of 5.85. Their density-of-states mass, with all bands and valleys, is 5.13 mₑ. At the edge's own wavevector, the next band lies 0.31 eV lower. Among the states within 0.1 eV of the edge, that vertical distance falls to about 0.17 eV."], "on_the_method": {"known_error": "We have no test on crystals of molecules or on bands as narrow as its electrons' and holes', whose masses depend strongly on the functional, and whose real carriers often hop as small polarons."}}, "run_times": {"this_property": ["r²SCAN+rVV10 single point with band energies, 6 runs (66 atoms, 24 k-points): from 16 s (bands at 2 k-points) to 4.7 min (bands at 320 k-points) on 16 vCPUs (Intel Xeon), summing to 10 min.", "BoltzTraP2, band interpolation and Boltzmann transport (66 atoms, 8 bands, 307 irreducible k-points): 5 s on 4 vCPUs (AMD EPYC).", "Together these used 2.8 vCPU-hours."]}}